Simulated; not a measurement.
{"formula": "Y3InAl", "space_group": "Cmcm", "property": "orbital make-up of the electronic states", "method": {"name": "r²SCAN, with Löwdin's projections of the states", "program": "our DFT code", "known_error": "In our tests on 61 crystals, our DFT code and VASP agreed within 0.05 eV on a centre and 1 point on a share nine times in ten, but another choice of orbitals often changes a share by 10 to 60% of itself, and typically moves a centre by 0.1 eV, or by 0.3 for an early metal's d and 0.7 for a metal's p."}, "notes": ["Our DFT code projects the states on free atoms' orbitals, made orthogonal by Löwdin's method, and our own script averages over energy, so counts and shares are approximate.", "A shell's centre is the mean energy of the middle 80% of its filled states, over all its element's atoms, and its marks are the means around their 10% and 90% points. Its count includes its share of the bonds, so a formally empty shell has one too.", "Energies are from the Fermi level, and states are counted down to −17 eV. A shell may have gaps between its marks, so its centre is a mean and needn't be a level. Weight in a distant band can pull a mark far out, and the centre too.", "Densities of states are of both spins, and are converged to about 5%, except beside narrow peaks and in dips. Those at the Fermi level are averaged over about 0.1 eV, so beside a steep edge they take in its tail.", "The rest of the states lies in shells that aren't named, such as most elements' outer s, or in no orbital, as between the atoms. Most metals' empty p shells aren't projected on, so their neighbours' counts and shares take in part of that weight.", "The d shell of Y is wide enough to take in part of the neighbours' states, so its weight in the filled states and at the Fermi level can be too high.", "These states are calculated without spin–orbit coupling, which would split In 5p."], "caution": "The crystal's structure or ground state is in some doubt; see the notes after the results.", "structure": {"cell": {"a": 4.926, "b": 22.077, "c": 4.926}, "sites": [["Y", "4c", 0, 0.0626, 0.25], ["Y", "4c", 0, 0.25, 0.25], ["Y", "4c", 0, 0.4373, 0.25], ["In", "4c", 0, 0.6556, 0.25], ["Al", "4c", 0, 0.8444, 0.25]], "relaxed_in": "r²SCAN", "starting_structure": "a calculated one from the Alexandria database"}, "values": {"filled_shells": {"Y 4d": {"electrons_per_atom": 2.1, "centre_eV": -1.45, "lower_mark_eV": -4.5, "upper_mark_eV": -0.2}, "In 5s": {"electrons_per_atom": 1.1, "centre_eV": -5.88, "lower_mark_eV": -7.1, "upper_mark_eV": -3.3}, "In 5p": {"electrons_per_atom": 2.3, "centre_eV": -2.14, "lower_mark_eV": -4.9, "upper_mark_eV": -0.6}, "Al 3p": {"electrons_per_atom": 2.2, "centre_eV": -1.96, "lower_mark_eV": -4.9, "upper_mark_eV": -0.6}}, "states_at_the_fermi_level_per_eV_per_atom": 0.57, "mean_states_per_eV_per_atom_in_ranges_from_the_fermi_level": {"−1.5 to 0 eV": 0.77, "−0.3 to 0 eV": 0.76, "0 to 0.3 eV": 0.58, "0 to 1.5 eV": 0.87}, "shares_at_the_fermi_level_percent": {"Y 4d": 77, "Al 3p": 8, "In 5p": 7, "In 5s": 1, "the rest": 8}, "states_at_the_fermi_level_per_eV_per_atom_of_its_element": {"Y 4d": 0.73, "In 5s": 0.033, "In 5p": 0.19, "Al 3p": 0.22}}, "ground_state": {"method": "r²SCAN", "program": "our DFT code", "energy_above_hull_meV_per_atom": 99, "magnetic_order": "ferromagnetic", "kind_of_order_is_decided_in_this_method": false}, "notes_on_the_results": {"notes": ["Within 1.5 eV of the Fermi level the density of states, per eV and atom and averaged over about 0.1 eV, is highest (1.19) at +0.50 eV. Within 1.5 eV of the Fermi level it is lowest (0.52) at +0.10 eV.", "The remaining notes are on the crystal's structure and ground state.", "Started from a learned potential's guess instead, DFT relaxes the crystal into another form, with space group Cmcm and 26.80 Å³ per atom, which is 14 meV per atom lower, and which the energy above the hull doesn't count.", "The magnetic order is undecided, since the lowest states are too close to rank with confidence. DFT often gives a metal weak moments that the real one lacks, so this one's may not be real."]}, "run_times": {"this_property": ["Our DFT code, r²SCAN single point with density of states (10 atoms, 448 k-points, 2,548-point k-mesh for the density of states, spin-polarised): 1.7 min on 16 vCPUs (AMD EPYC)."]}}